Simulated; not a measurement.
{"formula": "Ti3Ru2Au", "space_group": "P4/mmm", "property": "Mössbauer parameters", "of": {"nucleus": "99Ru"}, "method": {"name": "r²SCAN", "program": "dft", "known_error": "In our tests its isomer shifts missed 11 measured ones by 0.06 mm/s on average, of a range of 1.9."}, "notes": ["The parameters are for atoms at rest. Velocities are for the γ ray of 89.4 keV. The coupling is eQVzz, for the excited level's tabulated quadrupole moment Q of +231 mb (Stone, IAEA, INDC(NDS)-0833, 2021).", "The isomer shift is against Ru metal, from the density at the nucleus by a straight line that is fitted to the measured shifts of 11 sites. Four of those are complex ions, which we calculated in salts of our own choice. We haven't compared this nucleus's calculated couplings with measured ones.", "Spin–orbit coupling is left out, which can move the gradients at and beside Au. In our tests it moved some heavy elements' by next to nothing, and Bi's in Bi₂Se₃ by over half."], "structure": {"cell": {"a": 3.054, "c": 9.851}, "sites": [["Ti", "1a", 0, 0, 0], ["Ti", "2g", 0, 0, 0.3114], ["Ru", "2h", 0.5, 0.5, 0.1576], ["Au", "1d", 0.5, 0.5, 0.5]], "relaxed_in": "r²SCAN", "starting_structure": "a calculated one from the Alexandria database"}, "values": {"sites": {"Ru": {"isomer_shift_mm_per_s": 0.08, "quadrupole_coupling_mm_per_s": 0.14, "Vzz_1e21_V_per_m2": 1.83, "asymmetry": 0, "Vzz_axis": "along c"}}}, "ground_state": {"method": "r²SCAN", "program": "dft", "energy_above_hull_meV_per_atom": 77, "magnetic_order": "none"}, "notes_on_the_results": {"notes": ["By Löwdin's projections, Ru's d orbitals hold 7.43 electrons, and dxy + dx²−y² − (dxz + dyz)/2 − dz² is −0.05, with z along the axis of Vzz. These counts move charge from anions to cations, so they compare only between sites with like neighbours, and to about 0.03 electron. A positive imbalance makes Vzz more positive, but uneven p orbitals, which aren't counted, often outweigh it."]}, "run_times": {"this_property": ["r²SCAN single point with electric field gradients (6 atoms, 4,332 k-points): 13 s on 16 vCPUs (AMD EPYC).", "r²SCAN single point with electric field gradients (6 atoms, 2,048 k-points): 17 s on 4 vCPUs (AMD EPYC).", "r²SCAN single point (6 atoms, 972 k-points): 17 s on 4 vCPUs (AMD EPYC).", "Together these used 5.7 vCPU-minutes."]}}